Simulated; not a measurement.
{"formula": "CaTaO2N", "space_group": "Pmc2_1", "property": "relaxed structure and ground state", "method": {"name": "vdW-DF-cx", "program": "VASP 6.6.1", "in_general": "The crystal is relaxed with density functional theory in VASP, a plane-wave PAW code, using vdW-DF-cx, a nonlocal van der Waals functional, with spin. DFT starts from a learned potential's guess (PET-MAD or PET-OMat) where that lies near the starting structure, and from the starting structure too where the guess goes far. A few collinear magnetic orders are tried wherever a moment survives, and the relaxation keeps the starting symmetry unless such an order lowers it. All this is at 0 K, for perfectly ordered crystals, without zero-point energy, spin–orbit coupling or a Hubbard U. VASP gives the energies, forces and stresses, and our own optimiser moves the atoms and the cell, with the stress corrected for the finite cutoff.", "caveats": ["The real crystal has O and N mixed. This is an ordered model of it."]}, "values": {"volume_Å3_per_atom": 12.19, "density_g_per_cm3": 7.28, "formation_energy_eV_per_atom": -2.561, "band_gap_eV": 1.61, "least_direct_gap_eV": 1.65, "magnetic_order": "none"}, "structure": {"cell": {"a": 7.776, "b": 5.541, "c": 5.657}, "sites": [["Ca", "2a", 0, 0.2356, 0], ["Ca", "2b", 0.5, 0.2594, 0.0879], ["Ta", "4c", 0.2544, 0.2636, 0.5486], ["O", "2a", 0, 0.3325, 0.555], ["O", "2b", 0.5, 0.1489, 0.5063], ["O", "4c", 0.2011, 0.0402, 0.2401], ["N", "4c", 0.2975, 0.463, 0.8222]], "relaxed_in": "vdW-DF-cx", "starting_structure": "a calculated one from the Materials Project", "before_relaxation": {"space_group": "Pmc2_1", "cell": {"a": 7.858, "b": 5.597, "c": 5.715}, "sites": [["Ca", "2a", 0, 0.2321, 0], ["Ca", "2b", 0.5, 0.2577, 0.0868], ["Ta", "4c", 0.2541, 0.2654, 0.5494], ["O", "2a", 0, 0.332, 0.5555], ["O", "2b", 0.5, 0.1533, 0.5084], ["O", "4c", 0.202, 0.0376, 0.2414], ["N", "4c", 0.296, 0.4643, 0.8212]]}}, "notes_on_the_results": {"notes": ["Relaxed CaTaO₂N: space group Pmc2_1, 20 atoms in the primitive cell, 12.19 Å³ per atom, 7.28 g/cm³", "Neighbours: Ca1 has 6 O at 2.34 to 2.63 Å and 2 N at 2.82 Å [2 more O at 3.16 to 3.18 Å]. Ca2 has 4 O (1 at 2.31, 1 at 2.44 and 2 at 2.76 Å) and 4 N (2 at 2.45 and 2 at 2.57 Å) [2 more O at 3.31 to 3.35 Å]. Ta has 2 N at 1.93 and 2.01 Å and 4 O at 2.01 to 2.18 Å [TaN₂O₄ octahedron, angles 85 to 96°]. O1 and O2 have 2 Ta at 2.01 to 2.03 Å (141 to 158° apart) and 2 Ca at 2.31 to 2.57 Å. O3 has 2 Ta at 2.04 and 2.18 Å and 3 Ca (1 at 2.34, 1 at 2.63 and 1 at 2.76 Å). N has 2 Ta at 1.93 and 2.01 Å (156° apart) and 3 Ca (1 at 2.45, 1 at 2.57 and 1 at 2.82 Å). The shortest Ca–Ta distance is 3.23 Å, Ta–Ta 3.82 Å and Ca–Ca 3.85 Å.", "Formation energy: −2.561 eV per atom, from fcc Ca (space group Fm-3m), bcc Ta (space group Im-3m), O₂ molecules and N₂ molecules.", "Magnetism: no moments survive from a start with parallel spins.", "Band gap (vdW-DF-cx): 1.61 eV, indirect, from the zone-boundary point k = (0.5, 0, 0) to Γ. The least direct gap is 1.65 eV, at Γ. Here k is in the reciprocal axes of the conventional cell."]}, "run_times": {"this_calculation": ["The learned potential PET-MAD, first guess at the structure, which DFT may not use (20 atoms): 10 s on 4 vCPUs (AMD EPYC).", "VASP, vdW-DF-cx single point, 2 runs (20 atoms): 84 s (90 k-points) and 91 s (24 k-points, spin-polarised, light settings) on 32 vCPUs (AMD EPYC).", "The learned potential PET-OMat, finite-difference Hessian to precondition DFT's relaxation (20 atoms): 10 s on 4 vCPUs (AMD EPYC).", "VASP, vdW-DF-cx relaxation (20 atoms, 24 k-points, 3 steps): 2.8 min on 32 vCPUs (AMD EPYC).", "VASP, vdW-DF-cx single point with band energies (20 atoms, 36 k-points, bands at 110 k-points): 3.4 min on 32 vCPUs (AMD EPYC).", "Together these used 4.9 vCPU-hours."]}}